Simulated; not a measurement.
{"material": "amorphous SiO₂/largely crystalline HfO₂ with an oxide layer of 75% Na and 25% Sn", "family": "dipole layers between amorphous silica and largely crystalline hafnia", "design": {"dopant": "Sn", "codopant": "Na", "share": 75}, "added_cations_1e14_per_cm2": {"Na": 5.44, "Sn": 1.81}, "method": "Learned potentials made this structure. NEP89 quenched the two films, and PET-MAD relaxed them, and then, with every mass set to 25 u, melted the middle of the stack at 5000 K, held it at 3200 K for 4.5 ps, cooled it to 1400 K in 9 ps and then to 100 K, and relaxed it. r²SCAN at 500 eV (PAW, Γ point, dipole correction) then relaxed it for up to 12 steps, towards 0.12 eV/Å. Atoms tagged 0 stayed where the potentials put them, and those tagged 2 moved as one body. The undoped stacks' and crystalline oxides' values were calculated beforehand in the DFT code, with the same PAW files. A threshold shift is the vacuum step of a blank, which is the same stack with a layer of HfO₂, less this stack's.", "check_against_measurements": "This method missed its check: for six elements, differences between mean shifts were 0.32 V off, where 0.25 was allowed and predicting no change gives 0.44. That supports a large change's direction, and not its size. The other quantities are unchecked. No measured shift was compared for Na. No measured shift was compared for Sn.", "limits": "There is no silicon channel, gate metal or fixed charge, and the layer was put at the interface by hand. The potentials have no explicit long-range electrostatics. PET-MAD's energies favour large dipoles more than r²SCAN's do, so it probably exaggerates differences between layers. The slab's free faces can set its gap. The melt's height is fixed by an assumed volume for each oxide, which the added thickness mostly repeats.", "note": "This is one small glass. Its step scatters from glass to glass by 0.6 to 1.2 V, depending on the layer, so only the mean of many is a prediction. A state's shares are as the DFT code divides it among the atoms, and another division would give other shares.", "zero_of_the_shifts": "The blank only adds HfO₂ to HfO₂, which should shift nothing, yet its vacuum step lies 0.26 ± 0.05 V from that of the stack with no layer, for an unknown cause. So the zero of these shifts is unsure by about that much, and those from the blank were mostly more negative than the measured ones.", "threshold_shift_of_all_cells_V": {"mean": -1.238, "standard_error": 0.077, "cells": 121, "mean_from_the_stack_with_no_layer": -0.966}, "r2SCAN": {"vacuum_step_hafnia_less_silica_eV": -1.396, "slab_gap_eV": 2.852, "highest_filled_state_shares": {"O": 0.93, "Si": 0.05, "Hf": 0.0, "Na": 0.02, "Sn": 0.0}, "lowest_empty_state_shares": {"O": 0.56, "Si": 0.04, "Hf": 0.04, "Na": 0.04, "Sn": 0.32}, "threshold_shift_V": -0.38, "largest_force_left_eV_per_angstrom": 0.056, "dopants": {"Na": {"effective_coordination_number": 3.51, "oxygen_bond_angstrom": 2.353, "share_of_its_oxygens_on_Si": 0.78, "share_of_its_oxygens_on_Hf": 0.33}, "Sn": {"effective_coordination_number": 5.06, "oxygen_bond_angstrom": 2.03, "share_of_its_oxygens_on_Si": 0.36, "share_of_its_oxygens_on_Hf": 0.73}}, "Si_O_Si_bridges": 42, "oxygens_on_one_Si": 12, "O_O_bonds": 0}, "structure_from_the_learned_potentials": {"cell_angstrom": [10.5, 10.5, 29.0], "elements": "O O Si O Si Si Si O O O O Si O O O O O O O Si O Si O Si O Si Si O O Si O Si O O O O O Si O O Si O Si Si O O Si O O O O Si Si O O O Si O Si O O O O O O O O Si O Si Si O O O O O Hf O O Hf Hf Hf O O Hf O O O O O Hf O O Hf Hf Hf Hf O O O O O Hf O Hf O O O Hf O O O O O O O Hf Hf Hf Hf Hf O Hf Hf O O O O O O Hf O O Hf O O O Hf O O Hf O O O Na O O Na O Na Sn Na Na O O Sn O O Na", "tags": "101011100100100101101010100100100100001110111010000001001110011101100010112121111111211222211212121111211221211222221111112121111111211112211111111111111111111", "positions_angstrom": [[3.513, 1.454, 10.123], [4.858, 1.587, 7.709], [6.611, 5.492, 10.117], [4.294, 5.002, 6.788], [1.51, 4.794, 10.616], [2.355, 1.918, 11.2], [7.181, 8.832, 14.102], [9.667, 4.363, 6.192], [8.791, 8.791, 8.335], [2.184, 3.555, 11.351], [9.619, 6.216, 7.855], [8.195, 3.984, 6.813], [8.272, 5.316, 10.27], [8.882, 0.385, 5.241], [7.023, 5.058, 6.457], [0.227, 4.397, 9.69], [2.601, 3.229, 5.976], [2.006, 8.1, 10.568], [9.075, 2.749, 10.745], [2.325, 1.642, 6.077], [9.898, 0.539, 14.886], [7.65, 1.052, 6.086], [2.606, 5.695, 9.844], [9.894, 7.629, 8.592], [5.957, 8.294, 13.126], [5.708, 5.776, 7.044], [1.197, 8.036, 6.316], [8.087, 2.083, 13.668], [0.794, 8.129, 7.913], [0.125, 5.529, 6.761], [4.196, 7.232, 11.355], [8.999, 10.402, 8.341], [2.305, 1.253, 7.68], [0.207, 8.176, 12.626], [0.942, 1.291, 5.334], [7.701, 0.554, 7.638], [5.988, 5.991, 8.632], [3.509, 1.893, 8.587], [9.972, 0.756, 12.323], [1.504, 5.782, 17.116], [5.51, 6.949, 12.287], [0.524, 9.231, 5.463], [8.906, 0.764, 13.594], [3.264, 7.158, 10.031], [0.892, 5.878, 11.711], [8.339, 3.732, 8.409], [2.466, 5.818, 15.835], [3.242, 3.494, 8.596], [4.696, 9.592, 7.153], [5.389, 7.23, 6.383], [7.774, 2.646, 6.034], [4.857, 0.524, 6.451], [4.173, 8.086, 7.06], [6.645, 6.848, 11.123], [3.883, 7.493, 8.554], [3.593, 0.827, 5.468], [9.134, 4.065, 9.78], [5.322, 5.799, 13.41], [0.708, 7.437, 11.277], [1.544, 5.079, 7.421], [6.196, 0.616, 5.553], [0.963, 1.498, 10.393], [2.589, 1.307, 12.61], [9.992, 7.568, 10.2], [0.556, 6.672, 5.695], [9.154, 0.28, 9.899], [5.842, 4.302, 10.754], [10.387, 0.167, 5.821], [2.803, 8.039, 6.2], [2.924, 4.26, 7.191], [9.934, 1.375, 10.844], [10.269, 0.291, 7.431], [4.954, 2.741, 20.462], [8.376, 1.067, 20.955], [5.997, 4.521, 21.936], [6.308, 6.454, 16.225], [1.722, 6.267, 22.912], [4.976, 6.206, 20.384], [6.062, 3.386, 15.379], [1.64, 6.227, 19.055], [8.262, 6.425, 16.325], [5.098, 5.089, 15.297], [5.262, 8.688, 17.675], [8.412, 8.061, 20.95], [9.408, 1.018, 22.69], [9.946, 2.8, 18.247], [0.404, 1.147, 19.824], [5.996, 1.02, 21.943], [8.194, 2.768, 23.037], [3.052, 8.019, 22.874], [6.885, 6.273, 21.317], [8.083, 8.362, 17.122], [0.404, 4.648, 19.593], [1.723, 9.764, 22.916], [3.986, 7.972, 21.031], [6.886, 2.769, 21.318], [1.466, 2.883, 19.128], [8.192, 6.263, 23.033], [7.467, 2.849, 19.271], [5.221, 1.166, 17.257], [1.857, 6.524, 14.507], [0.459, 7.969, 19.508], [9.409, 4.519, 22.677], [2.949, 0.95, 19.279], [0.501, 10.086, 16.251], [3.048, 1.016, 22.863], [10.471, 2.76, 21.974], [7.529, 9.864, 19.275], [6.886, 9.77, 21.321], [8.382, 4.635, 20.887], [2.49, 6.294, 21.086], [8.191, 9.764, 23.043], [10.47, 6.266, 21.977], [10.47, 9.764, 21.986], [5.995, 8.02, 21.944], [0.683, 4.514, 23.75], [3.926, 4.466, 20.994], [4.012, 1.019, 21.046], [5.15, 6.724, 18.126], [8.979, 4.473, 18.884], [3.239, 0.796, 17.251], [3.169, 4.43, 15.315], [9.408, 8.019, 22.686], [8.9, 8.1, 18.934], [3.05, 4.52, 22.862], [3.343, 7.445, 19.022], [9.537, 5.49, 15.015], [2.48, 9.609, 21.059], [8.05, 9.888, 13.208], [9.446, 6.324, 18.063], [6.368, 2.995, 17.303], [4.934, 9.751, 20.519], [0.682, 1.019, 23.759], [8.932, 1.164, 18.954], [5.254, 4.594, 17.667], [6.406, 9.621, 15.268], [2.466, 2.758, 21.061], [1.722, 2.766, 22.91], [0.681, 8.013, 23.758], [9.964, 9.994, 18.142], [1.254, 9.882, 19.461], [2.061, 2.349, 17.283], [7.818, 1.163, 17.213], [0.177, 8.332, 15.684], [1.424, 10.119, 13.142], [2.31, 0.219, 15.486], [7.112, 6.677, 19.203], [2.468, 2.476, 14.446], [2.034, 9.672, 17.685], [9.018, 3.211, 15.344], [10.458, 7.021, 14.244], [6.587, 3.165, 12.467], [8.118, 8.707, 11.11], [3.846, 6.611, 16.292], [8.221, 7.623, 14.472], [6.691, 9.965, 17.24], [7.986, 4.397, 17.084], [2.888, 4.494, 19.233], [4.271, 8.626, 15.35]]}, "structure_after_r2SCAN": {"cell_angstrom": [10.5, 10.5, 29.0], "elements": "O O Si O Si Si Si O O O O Si O O O O O O O Si O Si O Si O Si Si O O Si O Si O O O O O Si O O Si O Si Si O O Si O O O O Si Si O O O Si O Si O O O O O O O O Si O Si Si O O O O O Hf O O Hf Hf Hf O O Hf O O O O O Hf O O Hf Hf Hf Hf O O O O O Hf O Hf O O O Hf O O O O O O O Hf Hf Hf Hf Hf O Hf Hf O O O O O O Hf O O Hf O O O Hf O O Hf O O O Na O O Na O Na Sn Na Na O O Sn O O Na", "tags": "101011100100100101101010100100100100001110111010000001001110011101100010112121111111211222211212121111211221211222221111112121111111211112211111111111111111111", "positions_angstrom": [[3.454, 1.459, 10.128], [4.858, 1.587, 7.709], [6.515, 5.515, 10.154], [4.294, 5.002, 6.788], [1.436, 4.838, 10.621], [2.303, 1.943, 11.209], [6.832, 9.041, 14.028], [9.667, 4.363, 6.192], [8.791, 8.791, 8.335], [2.128, 3.584, 11.322], [9.619, 6.216, 7.855], [8.195, 3.984, 6.813], [8.168, 5.314, 10.305], [8.882, 0.385, 5.241], [7.023, 5.058, 6.457], [0.148, 4.437, 9.714], [2.601, 3.229, 5.976], [1.886, 8.136, 10.541], [9.013, 2.767, 10.737], [2.325, 1.642, 6.077], [9.459, 0.709, 14.905], [7.65, 1.052, 6.086], [2.497, 5.732, 9.796], [9.894, 7.629, 8.592], [5.666, 8.422, 13.055], [5.708, 5.776, 7.044], [1.197, 8.036, 6.316], [7.811, 2.287, 13.546], [0.794, 8.129, 7.913], [0.125, 5.529, 6.761], [4.056, 7.264, 11.307], [8.999, 10.402, 8.341], [2.305, 1.253, 7.68], [0.002, 8.249, 12.576], [0.942, 1.291, 5.334], [7.701, 0.554, 7.638], [5.988, 5.991, 8.632], [3.509, 1.893, 8.587], [9.774, 0.841, 12.37], [1.052, 5.959, 17.07], [5.336, 7.019, 12.264], [0.524, 9.231, 5.463], [8.589, 0.942, 13.535], [3.148, 7.197, 9.987], [0.847, 5.916, 11.731], [8.339, 3.732, 8.409], [2.033, 5.994, 15.802], [3.242, 3.494, 8.596], [4.696, 9.592, 7.153], [5.389, 7.23, 6.383], [7.774, 2.646, 6.034], [4.857, 0.524, 6.451], [4.173, 8.086, 7.06], [6.531, 6.877, 11.164], [3.883, 7.493, 8.554], [3.593, 0.827, 5.468], [9.06, 4.092, 9.804], [5.083, 5.899, 13.404], [0.61, 7.464, 11.29], [1.544, 5.079, 7.421], [6.196, 0.616, 5.553], [0.896, 1.479, 10.465], [2.533, 1.369, 12.641], [9.914, 7.528, 10.192], [0.556, 6.672, 5.695], [9.13, 0.286, 9.899], [5.685, 4.359, 10.769], [10.387, 0.167, 5.821], [2.803, 8.039, 6.2], [2.924, 4.26, 7.191], [9.85, 1.398, 10.865], [10.269, 0.291, 7.431], [4.435, 2.944, 20.414], [7.843, 1.258, 20.911], [5.465, 4.722, 21.889], [5.875, 6.647, 16.161], [1.191, 6.468, 22.866], [4.456, 6.404, 20.34], [5.604, 3.512, 15.314], [1.132, 6.429, 19.009], [7.82, 6.615, 16.273], [4.677, 5.241, 15.277], [4.784, 8.873, 17.581], [7.88, 8.269, 20.907], [8.876, 1.22, 22.643], [9.46, 2.993, 18.203], [-0.113, 1.353, 19.807], [5.464, 1.222, 21.896], [7.662, 2.97, 22.99], [2.52, 8.22, 22.827], [6.353, 6.474, 21.27], [7.616, 8.559, 17.074], [-0.096, 4.847, 19.559], [1.191, 9.966, 22.869], [3.464, 8.172, 20.992], [6.354, 2.971, 21.271], [0.975, 3.078, 19.07], [7.66, 6.464, 22.986], [6.971, 3.039, 19.225], [4.75, 1.328, 17.225], [1.444, 6.737, 14.492], [-0.054, 8.166, 19.487], [8.878, 4.72, 22.631], [2.437, 1.167, 19.244], [0.046, 10.245, 16.245], [2.516, 1.218, 22.817], [9.939, 2.962, 21.927], [7.008, 10.063, 19.22], [6.354, 9.972, 21.274], [7.856, 4.84, 20.836], [1.966, 6.492, 21.04], [7.659, 9.966, 22.996], [9.938, 6.468, 21.93], [9.938, 9.966, 21.939], [5.463, 8.222, 21.898], [0.151, 4.715, 23.703], [3.399, 4.668, 20.953], [3.488, 1.224, 21.012], [4.652, 6.923, 18.07], [8.489, 4.662, 18.842], [2.762, 0.972, 17.228], [2.733, 4.617, 15.25], [8.876, 8.22, 22.639], [8.394, 8.29, 18.902], [2.518, 4.722, 22.815], [2.839, 7.641, 18.971], [9.11, 5.674, 14.98], [1.968, 9.818, 21.024], [7.711, 10.086, 13.132], [8.953, 6.517, 18.038], [5.909, 3.16, 17.24], [4.41, 9.952, 20.47], [0.15, 1.22, 23.712], [8.433, 1.366, 18.918], [4.8, 4.775, 17.561], [6.023, 9.822, 15.179], [1.947, 2.962, 21.018], [1.19, 2.967, 22.864], [0.149, 8.214, 23.711], [9.47, 10.185, 18.124], [0.733, 10.085, 19.442], [1.583, 2.526, 17.232], [7.346, 1.358, 17.158], [-0.257, 8.488, 15.691], [1.213, 10.258, 13.202], [1.86, 0.37, 15.468], [6.601, 6.881, 19.165], [2.09, 2.609, 14.426], [1.551, 9.868, 17.689], [8.607, 3.39, 15.307], [10.046, 7.206, 14.226], [6.072, 3.264, 12.626], [8.019, 8.748, 11.108], [3.408, 6.784, 16.263], [7.882, 7.842, 14.425], [6.228, 10.149, 17.164], [7.519, 4.575, 17.032], [2.392, 4.691, 19.177], [3.892, 8.788, 15.257]]}, "run_times": ["melt and quench of 2 cells with the learned potential PET-MAD, 64 runs (159 atoms): 3,221 to 5,228 s each on 4 vCPUs (AMD EPYC, Intel Xeon).", "r²SCAN relaxation, 124 runs (159 atoms): 97 to 925 s each on 16 vCPUs (AMD EPYC, Intel Xeon).", "HSE06 single point, 4 runs (159 atoms): 355 to 766 s each on 16 vCPUs (AMD EPYC, Intel Xeon)."]}